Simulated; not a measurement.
{"material": "amorphous Hf₇₆Sc₁₄Ta₁₀ oxide", "family": "amorphous high-κ oxides", "design": {"base": "Hf", "second": "Sc", "second_percent": 14, "third": "Ta", "third_percent": 10, "fourth": null, "fourth_percent": 0, "nitrogen": 0}, "nominal_atomic_percent": {"Hf": 25.5, "O": 66.44, "Sc": 4.7, "Ta": 3.36}, "method": "The learned potential PET-MAD-S 1.6 cooled 6 melts of about 100 atoms (starting temperature 4100 to 4500 K) at 89 to 98 K/ps, with its pressure corrected to DFT's, to 45% of their starting temperature, and then to 300 K in a few ps. r²SCAN+rVV10 then relaxed each glass's atoms and volume at 0 K. Springs kept the hot anions from pairing. So fast a quench leaves more disorder than a real glass has, and the composition may really crystallise or unmix. VASP then calculated the cells in r²SCAN+rVV10 at one k-point, without spin. A cell counts as relaxed if no force is over 0.15 eV/Å. A learned potential proposes how the ions follow a strain or a field, and directions in which it slides are pinned. That can leave one cell's modulus a fifth too high. The moduli are Voigt's averages, an upper bound. Neighbours are counted within 1.32 times the cation's usual distance to its three nearest anions, and their means are over the cations. The mean bond length averages each kind of bond's median. The formation energy is from the elements' crystals and molecules, whose runs had their own cutoff and k-meshes, with no correction. The electrons' responses are plain r²SCAN's. The spectrum is of independent electrons on a finer mesh, with the empty bands raised by HSE06's shift. Tauc's line is fitted where α is 30,000 to 200,000 per cm, and no gap is given where it ends well below the cells' lowest transitions. The index is at 633 nm, from ε∞ in a finite field, with that spectrum's dispersion.", "check_against_measurements": {"summary": "Against measurements on dense films and bulk glasses of oxides and oxynitrides, this method's mean error, and its root-mean-square error in a change, were: density 1% low and 5% (45 cases); Young's modulus 18% low and 21% (29 cases); index 1% high and 3% (34 cases); dielectric constant κ 3% low and 37% (76 cases); Tauc gap 13% low and 23% (31 cases, and 1 with no value). Over amorphous materials of all sorts, they were 1% high and 2% for 50 bond lengths, and 1% high and 13% for 53 coordination numbers. No formation energy or thermal conductivity was compared.", "properties": {"density": {"bar": "met", "least_change_taken_as_resolved": "12%"}, "Young's modulus": {"bar": "missed, with an error in a change of 21% (23% among films), against a bar of 11% and 64% for predicting no change", "least_change_taken_as_resolved": "26%"}, "refractive index": {"bar": "missed, with an error in a change of 4.1% among films, against a bar of 3.5% and 19% for predicting no change", "least_change_taken_as_resolved": "7%"}, "dielectric constant κ": {"bar": "missed, with an error in a change of 37% (45% among films), against a bar of 15% and 90% for predicting no change", "least_change_taken_as_resolved": "57%"}, "Tauc gap": {"bar": "missed, with an error in a change of 23%, against a bar of 9% and 39% for predicting no change", "least_change_taken_as_resolved": "26%"}, "mean bond length": {"bar": "missed, with an error in a change of 2.7% among films, against a bar of 2% and 22% for predicting no change", "least_change_taken_as_resolved": "4%"}, "mean coordination number": {"bar": "missed, with an error in a change of 13% (15% among films), against a bar of 10% and 69% for predicting no change", "least_change_taken_as_resolved": "17%"}}}, "density_g_per_cm3": {"mean": 8.659, "standard_error": 0.112, "cells": 6}, "youngs_modulus_gpa": {"mean": 149.914, "standard_error": 5.216, "cells": 6}, "refractive_index": {"mean": 2.105, "standard_error": 0.017, "cells": 4}, "static_dielectric_constant": {"mean": 18.978, "standard_error": 1.118, "cells": 4}, "tauc_gap_ev": {"mean": 5.174, "standard_error": 0.063, "cells": 4}, "mean_coordination": {"mean": 6.313, "standard_error": 0.058, "cells": 6}, "mean_bond_length_angstrom": {"mean": 2.094, "standard_error": 0.004, "cells": 6}, "formation_energy_ev_per_atom": {"mean": -3.666, "standard_error": 0.007, "cells": 6}, "reuss_lower_bound_on_youngs_modulus_gpa": 140.564, "neighbours": {"Hf": {"O": {"number": 6.366, "median_distance_angstrom": 2.1}}, "O": {"Hf": {"number": 2.447, "median_distance_angstrom": 2.1}, "Sc": {"number": 0.43, "median_distance_angstrom": 2.129}, "Ta": {"number": 0.312, "median_distance_angstrom": 1.995}}, "Sc": {"O": {"number": 6.107, "median_distance_angstrom": 2.129}}, "Ta": {"O": {"number": 6.2, "median_distance_angstrom": 1.995}}}, "spectrum": {"note": "Near and below the gap it includes the defect states that so fast a quench leaves.", "photon_energy_ev": [4.2, 4.7, 5.2, 5.7, 6.2, 6.7, 7.2, 7.7, 8.2], "epsilon_2": [0.0, 0.003, 0.048, 0.358, 1.254, 2.611, 3.933, 5.009, 5.482]}, "notes_on_the_results": {"remarks": ["HSE06's highest filled and lowest empty levels at Γ, which may be a defect's, lie 4.93, 5.08, 4.85, 5.17 eV apart in the cells. It puts the six levels on each side of the gap 1.12 eV further apart, on average, than r²SCAN does.", "Tauc's line is fitted to the cells' mean r²SCAN spectrum of independent electrons, raised by that much, where α is 30,000 to 200,000 cm⁻¹. α first reaches 10,000 cm⁻¹ at 5.35 eV and 100,000 cm⁻¹ at 6.00 eV.", "The cells' own indices are 2.123, 2.130, 2.112, 2.053, and those cells' mean density is 8.702 g/cm³."]}, "run_times": ["melt and quench on the learned potential PET-MAD-S 1.6 (with VASP's single points, to correct its pressure), 6 runs (98 to 101 atoms): 8,117 to 9,572 s each on 4 vCPUs (AMD EPYC).", "r²SCAN+rVV10 relaxation in VASP, 6 runs (98 to 101 atoms): 520 to 2,712 s each on 16 vCPUs (AMD EPYC, Intel Xeon).", "r²SCAN response to a field in VASP, 4 runs (98 to 101 atoms): 1,311 to 2,227 s each on 16 vCPUs (AMD EPYC, Intel Xeon).", "r²SCAN+rVV10 force constants in VASP, 4 runs (98 to 101 atoms): 949 to 1,252 s each on 16 vCPUs (AMD EPYC, Intel Xeon).", "r²SCAN+rVV10 elastic constants in VASP, 6 runs (98 to 101 atoms): 1,025 to 3,002 s each on 16 vCPUs (AMD EPYC, Intel Xeon).", "HSE06 levels in VASP, 4 runs (98 to 101 atoms): 220 to 345 s each on 16 vCPUs (AMD EPYC, Intel Xeon).", "r²SCAN optical spectrum in VASP, 4 runs (98 to 101 atoms): 717 to 2,158 s each on 16 vCPUs (AMD EPYC)."]}